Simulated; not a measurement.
{"material": "amorphous As₃₀Ge₂₄S₂₆Se₂₀", "nominal_atomic_percent": {"As": 30.0, "Ge": 24.0, "S": 26.0, "Se": 20.0}, "how_its_cells_were_made": "A learned potential (a NEP) cooled 6 melts of about 100 atoms (starting temperature 1200 K) at 0.7 K/ps, under 0.3 GPa, and another, PET-MAD, annealed them. VASP, in r²SCAN+rVV10 without spin, then relaxed each glass's atoms and volume at 0 K. The melts were cooled under a load, which was chosen to bring six trial glasses near their measured densities. So fast a quench leaves more disorder than a real glass has, and the composition may really crystallise or unmix.", "cell": "Number 1 of 6. One cell's values scatter about the glass's.", "atoms_in_the_cell": {"As": 30, "Ge": 24, "S": 26, "Se": 20}, "structure": {"method": "A learned potential's quench, last relaxed in r²SCAN+rVV10 by our DFT code.", "cubic_cell_side_angstrom": 13.816, "positions_angstrom": {"As": [[11.98, 7.52, 11.18], [0.8, 2.86, 1.82], [4.83, 11.33, 6.76], [8.83, 8.81, 9.89], [5.88, 0.66, 13.75], [5.89, 10.29, 3.58], [2.61, 1.24, 11.83], [4.53, 6.93, 2.68], [0.75, 0.32, 13.14], [0.91, 13.45, 10.74], [11.3, 5.1, 11.47], [2.45, 0.02, 8.15], [13.44, 2.51, 13.43], [4.78, 8.49, 0.74], [5.42, 0.52, 5.1], [0.62, 13.04, 3.4], [7.95, 7.92, 2.47], [1.93, 0.69, 1.91], [6.15, 7.9, 4.23], [7.73, 11.61, 4.78], [6.74, 9.8, 1.31], [4.03, 12.05, 9.01], [6.33, 8.12, 9.88], [4.11, 13.12, 12.45], [13.47, 9.26, 6.25], [2.4, 11.32, 13.03], [10.59, 12.74, 10.51], [6.77, 12.88, 6.68], [12.35, 2.34, 2.86], [8.13, 3.51, 6.86]], "Ge": [[2.18, 5.16, 6.12], [9.89, 3.49, 5.09], [5.17, 5.62, 11.94], [11.28, 9.3, 5.17], [13.69, 11.47, 7.44], [11.12, 3.27, 8.27], [7.25, 2.16, 4.99], [12.55, 0.26, 9.66], [3.91, 1.65, 6.74], [7.97, 9.93, 6.55], [3.07, 10.14, 1.34], [2.69, 3.63, 13.69], [0.69, 7.21, 8.85], [11.73, 10.63, 2.54], [5.87, 12.05, 10.9], [7.93, 4.47, 2.37], [4.92, 5.17, 8.3], [2.35, 10.27, 9.63], [8.63, 0.25, 11.41], [10.58, 10.24, 13.12], [8.31, 3.74, 12.74], [3.48, 11.36, 3.57], [2.44, 7.85, 3.54], [4.08, 1.62, 2.89]], "S": [[7.2, 6.19, 1.17], [12.86, 0.6, 4.17], [9.34, 1.93, 7.99], [1.07, 5.12, 8.07], [11.11, 11.46, 4.54], [0.17, 10.86, 9.63], [6.58, 7.34, 12.0], [2.61, 9.64, 4.85], [4.5, 2.95, 1.02], [4.23, 5.97, 6.33], [6.38, 3.95, 3.89], [3.54, 5.79, 13.44], [9.85, 10.8, 1.35], [1.07, 6.31, 4.56], [9.22, 1.51, 4.12], [2.46, 8.5, 8.27], [6.79, 0.23, 10.12], [1.76, 12.41, 6.54], [9.55, 2.3, 11.58], [6.3, 3.71, 11.71], [8.17, 2.78, 0.95], [0.38, 6.95, 11.05], [12.71, 2.49, 9.61], [5.85, 9.33, 7.13], [9.5, 5.64, 12.73], [3.06, 9.62, 11.66]], "Se": [[2.14, 2.82, 5.58], [11.96, 8.33, 3.12], [3.59, 5.66, 10.18], [11.77, 12.21, 12.49], [10.54, 5.37, 9.18], [9.94, 5.18, 3.41], [13.4, 11.89, 1.48], [12.01, 3.68, 6.1], [5.17, 2.79, 8.43], [9.33, 8.08, 5.93], [8.85, 10.84, 8.54], [8.51, 10.07, 11.93], [7.88, 13.09, 13.44], [11.9, 8.29, 13.45], [7.05, 6.2, 8.54], [12.13, 13.25, 7.43], [12.46, 7.95, 7.93], [11.51, 1.59, 0.77], [5.65, 13.58, 2.1], [1.3, 8.5, 1.55]]}}, "density": {"method": "The volume that VASP's r²SCAN+rVV10 gave after the learned potential's quench.", "known_error": "It was about 4% under the measured density in 32 chalcogenide glasses and films.", "g_per_cm3": 4.03}, "thermal_conductivity": {"method": "Calculated by the harmonic theory of Allen and Feldman, in r²SCAN+rVV10 without spin, by our plane-wave PAW DFT code. That relaxed the cell's atoms again at its volume, to 0.003 eV/Å, and found its force constants by perturbation theory, at 300 eV and Γ. They were interpolated to 4×4×4 wavevectors. The long-ranged forces of the Born charges are left out in this cell, and the levels there are smeared by 0.05 eV. A mode's diffusivity sums its couplings to the others by the heat flux, and we gave that sum's delta function a Gaussian's standard deviation of 0.52 meV, which is four spacings of the lower half of the modes. The modes have Bose–Einstein statistics, and the structure is frozen at every temperature. Anharmonicity, the long free paths of sound waves, any electrons' heat and a film's interfaces are left out.", "known_error": "It usually reads low, and it failed its check on changes. For about 35 chalcogenide glasses and films at room temperature, it gave a median of about 0.75 of the measured value, and 0.6 to 1.15 for eight in ten. Most bulk selenides read about 0.7, as did Ge₂Sb₂Te₅, the best-measured film, while one laboratory's films and two Te-rich glasses mostly read high. It followed the changes among bulk Ge–Ga–Se glasses, but among like tellurides it did worse than assuming none. Other temperatures are unchecked, and many such glasses soften or crystallise below 600 K.", "at_300_k_w_per_m_k": 0.18, "along_x_y_and_z_at_300_k_w_per_m_k": [0.171, 0.159, 0.212], "by_temperature_w_per_m_k": {"100 K": 0.157, "150 K": 0.17, "200 K": 0.176, "250 K": 0.179, "300 K": 0.18, "400 K": 0.182, "500 K": 0.183, "600 K": 0.184}, "notes_on_the_results": {"cautions": ["Its response to a field was very uneven, or off by over 10% by the program's estimate, so it was run again without the field."]}}, "run_times": ["r²SCAN+rVV10 relaxation, perturbation theory with a field and Allen–Feldman sums in our DFT code (100 atoms): 645 s on 16 vCPUs (AMD EPYC).", "r²SCAN+rVV10 relaxation, perturbation theory and Allen–Feldman sums in our DFT code (100 atoms): 736 s on 16 vCPUs (AMD EPYC)."]}